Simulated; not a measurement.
{"formula": "HfTeO5", "space_group": "C2/c", "property": "relaxed structure and formation energy", "method": {"name": "r²SCAN", "program": "our DFT code", "known_error": "On oxides and halides in our tests, it missed measured formation enthalpies by 0.07 eV per atom and volumes by 1% on average. Its competing phases and elements may have used any of our builds. Put on one zero, their energies agreed within 0.13 meV per atom in nine of ten, but about one magnetic run in fifty ended in another state."}, "notes": ["A learned potential took the relaxation's first steps, and DFT finished it. No distortion of lower symmetry was looked for, except any that an order of spins or orbitals brings, so the crystal may be unstable against one.", "The values with spin–orbit coupling rest on a further run, with no atom moved. All the others leave it out. In our tests on six compounds, our DFT code and VASP differed by 0.01 eV per atom on average in the coupling's effect on the formation energy.", "The hull is built from a list of measured and predicted phases of these elements, in the same method. Most of those were relaxed by a learned potential and then loosely by DFT, which in a few left the potential's cell as it was.", "In our tests the cohesive energies of 22 transition metals missed by 0.4 eV per atom on average, and a compound carries its elements' errors in proportion.", "A label such as O1 counts that element's sites, in the structure's order.", "The formation energy is relative to hcp Hf, trigonal Te and O₂ molecules.", "Our list of phases has no other structure of this formula, so none was compared.", "The gap in r²SCAN is typically 20 to 30% too narrow, by our tests."], "values": {"formation_energy_eV_per_atom": -2.186, "energy_above_hull_meV_per_atom": 0, "cohesive_energy_eV_per_atom": 5.45, "band_gap_eV": 2.75, "gap_is_direct": false, "least_direct_gap_eV": 2.94, "density_g_per_cm3": 7.34, "volume_Å3_per_atom": 12.48, "magnetic_order": "none", "formation_energy_with_spin_orbit_eV_per_atom": -2.173, "band_gap_with_spin_orbit_eV": 2.76, "least_direct_gap_with_spin_orbit_eV": 2.95, "dimensions_of_bonding": 3, "is_polar": false, "nearest_neighbours_Å": {"Te–O": 1.86, "Hf–O": 1.99}, "neighbours": {"Hf": "7 O at 1.99 to 2.35 Å [distorted HfO₇ pentagonal bipyramid]", "Te": "6 O (2 at 1.86, 2 at 1.91 and 2 at 1.95 Å) [TeO₆ octahedron, angles 79 to 101°]", "O1": "2 Te at 1.95 Å (141° apart) and 1 Hf at 2.22 Å", "O2": "1 Te at 1.91 Å and 2 Hf at 2.11 and 2.35 Å", "O3": "1 Te at 1.86 Å and 1 Hf at 1.99 Å (Te–O–Hf 177°)"}, "shortest_distances_of_other_pairs_Å": {"Hf–Hf": 3.7}, "lowest_mixture_of_other_formulas": [{"formula": "TeO3", "space_group": "R-3c", "share_of_atoms": 0.571, "formation_energy_eV_per_atom": -0.932, "structure_is_from": "the Materials Project"}, {"formula": "HfO2", "space_group": "P2_1/c", "share_of_atoms": 0.429, "formation_energy_eV_per_atom": -3.802, "structure_is_from": "the Materials Project"}], "energy_above_that_mixture_meV_per_atom": -24}, "structure": {"cell": {"a": 8.514, "b": 6.193, "c": 7.339, "beta": 115.41}, "sites": [["Hf", "4e", 0, 0.4636, 0.25], ["Te", "4a", 0, 0, 0], ["O", "4e", 0, 0.1047, 0.25], ["O", "8f", 0.0122, 0.3045, 0.966], ["O", "8f", 0.2409, 0.023, 0.6256]], "relaxed_in": "r²SCAN", "before_relaxation": {"source": "a calculated one from the Alexandria database", "space_group": "C2/c", "cell": {"a": 8.582, "b": 6.244, "c": 7.418, "beta": 115.46}, "sites": [["Hf", "4e", 0, 0.4642, 0.25], ["Te", "4a", 0, 0, 0], ["O", "4e", 0, 0.1082, 0.25], ["O", "8f", 0.0114, 0.3064, 0.9663], ["O", "8f", 0.2423, 0.0221, 0.6259]]}}, "notes_on_the_results": {"notes": ["Through its 7 O, Hf shares edges with 2 Hf and 2 Te, and corners with 4 Te. Through its 6 O, Te shares edges with 2 Hf, and corners with 4 Hf and 2 Te (Te–O–Te 141°).", "The relaxed crystal is itself among the listed phases, one from Alexandria.", "No moments survive from a start with parallel spins.", "The band gap is indirect, from Γ to the zone-boundary point k = (1, 0, 0). The least direct gap lies at Γ. Here k is in the reciprocal axes of the conventional cell."]}, "run_times": {"relaxation_and_ground_state": ["The learned potential PET-MAD, first guess at the structure, which DFT may not use (14 atoms): 12 s on 4 vCPUs (AMD EPYC).", "Our DFT code, r²SCAN single point, 2 runs (14 atoms): 6 s (45 k-points) and 8 s (63 k-points, spin-polarised) on 4 vCPUs.", "Our DFT code, r²SCAN single point (14 atoms, 245 k-points): 6 s on 16 vCPUs (AMD EPYC).", "Our DFT code, r²SCAN relaxation (14 atoms, 63 k-points, 6 steps): 13 s on 4 vCPUs (Intel Xeon 6975P-C).", "Our DFT code, r²SCAN single point with band energies, 2 runs (14 atoms, 63 k-points): 8 s (bands at 10 k-points) and 19 s (bands at 107 k-points) on 4 vCPUs (Intel Xeon 6975P-C).", "Our DFT code, r²SCAN+SOC single point with band energies (14 atoms, 45 k-points, bands at 11 k-points): 28 s on 4 vCPUs (Intel Xeon Platinum 8375C).", "Together these used 7.9 vCPU-minutes."]}}